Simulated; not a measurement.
{"formula": "CaMnRhSi2", "space_group": "I-4m2", "property": "orbital make-up of the electronic states", "method": {"name": "r²SCAN, with Löwdin's projections of the states", "program": "our DFT code", "known_error": "In our tests on 61 crystals, our DFT code and VASP agreed within 0.05 eV on a centre and 1 point on a share nine times in ten, but another choice of orbitals often changes a share by 10 to 60% of itself, and typically moves a centre by 0.1 eV, or by 0.3 for an early metal's d and 0.7 for a metal's p."}, "notes": ["Our DFT code projects the states on free atoms' orbitals, made orthogonal by Löwdin's method, and our own script averages over energy, so counts and shares are approximate.", "A shell's centre is the mean energy of the middle 80% of its filled states, over all its element's atoms, and its marks are the means around their 10% and 90% points. Its count includes its share of the bonds, so a formally empty shell has one too.", "Energies are from the Fermi level, and states are counted down to −12 eV, or −17 for Si 3p. A shell may have gaps between its marks, so its centre is a mean and needn't be a level. Weight in a distant band can pull a mark far out, and the centre too.", "Densities of states are of both spins, and are converged to about 5%, except beside narrow peaks and in dips. Those at the Fermi level are averaged over about 0.1 eV, so beside a steep edge they take in its tail.", "The rest of the states lies in shells that aren't named, such as most elements' outer s, or in no orbital, as between the atoms. Most metals' empty p shells aren't projected on, so their neighbours' counts and shares take in part of that weight.", "The empty d shell of Ca is projected on for the shares, and not for the counts.", "The d shell of Ca is wide enough to take in part of the neighbours' states, so its weight at the Fermi level can be too high.", "The remaining notes are on the crystal's structure and ground state.", "r²SCAN can give a metal moments that are too large, or that the real one lacks, and can choose the wrong order."], "values": {"filled_shells": {"Mn 3d": {"electrons_per_atom": 5.8, "centre_eV": -2.8, "lower_mark_eV": -4.6, "upper_mark_eV": -1.0}, "Rh 4d": {"electrons_per_atom": 8.5, "centre_eV": -3.22, "lower_mark_eV": -5.1, "upper_mark_eV": -1.4}, "Si 3p": {"electrons_per_atom": 3.2, "centre_eV": -3.36, "lower_mark_eV": -6.0, "upper_mark_eV": -1.0}}, "states_at_the_fermi_level_per_eV_per_atom": 0.36, "mean_states_per_eV_per_atom_in_ranges_from_the_fermi_level": {"−1.5 to 0 eV": 0.5, "−0.3 to 0 eV": 0.34, "0 to 0.3 eV": 0.37, "0 to 1.5 eV": 0.58}, "shares_at_the_fermi_level_percent": {"Mn 3d": 28, "Si 3p": 26, "Rh 4d": 22, "Ca 3d": 12, "the rest": 11}, "states_at_the_fermi_level_per_eV_per_atom_of_its_element": {"Ca 3d": 0.22, "Mn 3d": 0.5, "Rh 4d": 0.4, "Si 3p": 0.23}}, "structure": {"cell": {"a": 4.009, "c": 10.345}, "sites": [["Ca", "2a", 0, 0, 0], ["Mn", "2c", 0, 0.5, 0.25], ["Rh", "2d", 0, 0.5, 0.75], ["Si", "4e", 0, 0, 0.3797]], "relaxed_in": "r²SCAN", "starting_structure": "a calculated one, made by putting other elements into a structure from the Materials Project or the Crystallography Open Database and relaxing it with the learned potential PET-OMat"}, "ground_state": {"method": "r²SCAN", "program": "our DFT code", "energy_above_hull_meV_per_atom": 28, "magnetic_order": "ferromagnetic"}, "notes_on_the_results": {"notes": ["Within 1.5 eV of the Fermi level the density of states, per eV and atom and averaged over about 0.1 eV, is highest (1.09) at +0.70 eV. It stays above half of that from +0.53 to +0.88 eV. Within 1.5 eV of the Fermi level it is lowest (0.33) at −0.30 eV."]}, "run_times": {"this_property": ["Our DFT code, r²SCAN single point with density of states, 2 runs (5 atoms, 10×10×10 k-mesh, 18×18×18 k-mesh for the density of states, spin-polarised): 31 to 33 s each on 16 vCPUs (AMD EPYC).", "Of these, the runs added for the analysis of the shells (methods run: r²SCAN) used 8.8 vCPU-minutes.", "Of these, the runs added for the analysis of the Fermi level (methods run: r²SCAN) used 8.3 vCPU-minutes.", "A calculation may also rest on runs that weren't added for it."]}}